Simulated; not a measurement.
{"formula": "CaBiGa2O6", "space_group": "R3", "property": "altermagnetism and spin splitting", "method": {"name": "r²SCAN", "program": "dft", "known_error": "Its classing of a given order agreed with a second analysis for all 137 antiferromagnets in our tests, so it is as sure as the calculated order and structure."}, "notes": ["The values leave out spin–orbit coupling.", "The remaining notes are on the crystal's structure and ground state.", "r²SCAN can choose the wrong magnetic order, or give one to a crystal that really has none."], "caution": "The crystal's structure or ground state is in some doubt; see the notes after the results.", "structure": {"cell": {"a": 5.423, "c": 13.622}, "sites": [["Ca", "3a", 0, 0, 0], ["Bi", "3a", 0, 0, 0.4869], ["Ga", "3a", 0, 0, 0.2669], ["Ga", "3a", 0, 0, 0.7661], ["O", "9b", 0.0076, 0.4095, 0.5276], ["O", "9b", 0.019, 0.5914, 0.0328]], "relaxed_in": "r²SCAN", "starting_structure": "a calculated one from the Alexandria database"}, "values": {"is_altermagnet": false, "largest_spin_moment_within_a_sphere_μB": 0.19}, "ground_state": {"method": "r²SCAN", "program": "dft", "energy_above_hull_meV_per_atom": 77, "magnetic_order": "antiferromagnetic"}, "notes_on_the_results": {"notes": ["In the calculated order, spins are parallel out to 3.81 Å, and opposed in all of the Bi–O1 pairs at 4.33 Å and in all of the O1–O1 pairs at 4.59 Å. An element's sites are numbered as they come in the structure. The real crystal's pattern can be another.", "It isn't an altermagnet, since a translation takes one spin's atoms to the other's, which makes the two spins' bands the same at every k-point. None of the orders that were searched is one.", "The remaining notes are on the crystal's structure and ground state.", "In r²SCAN, a gap as narrow as this crystal's is often half the real one, or less.", "By the formula's charges, its Bi has a partly filled s shell, so in the real crystal those ions may split into two valences, and have no moments. In our tests the lowest forms of BaBiO₃, SrBiO₃ and BiO₂ had two Bi sites and no moments."]}}